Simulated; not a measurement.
{"formula": "Ba2Sn7", "space_group": "R-3m", "property": "relaxed structure and formation energy", "method": {"name": "r²SCAN", "program": "dft", "known_error": "On alloys and other crystals with few anions or none in our tests, it missed measured formation enthalpies by 0.05 eV per atom and volumes by 1.5% on average. Its competing phases and elements may have used any of our builds. Put on one zero, their energies agreed within 0.13 meV per atom in nine of ten, but about one magnetic run in fifty ended in another state."}, "notes": ["A learned potential took the relaxation's first steps, and DFT finished it. No distortion of lower symmetry was looked for, except any that an order of spins or orbitals brings, so the crystal may be unstable against one.", "The values with spin–orbit coupling rest on a further run, with no atom moved. All the others leave it out.", "The hull is built from a list of measured and predicted phases of these elements, in the same method. Most of those were relaxed by a learned potential and then loosely by DFT, which in a few left the potential's cell as it was.", "The states at the Fermi level are averaged over about 0.1 eV.", "A label such as Ba1 counts that element's sites, in the structure's order.", "The formation energy is relative to bcc Ba and grey Sn.", "Our list of phases has no other structure of this formula, so none was compared.", "r²SCAN puts grey tin, the reference for Sn, about 0.1 eV per atom too far below white tin, the metal (against the real difference in Mehl et al., arXiv:2010.07168). So a metal's formation energy can be about 0.1 eV too high for each Sn atom, as our fit to measured intermetallics also finds, with a wide scatter. That changes its energy above the hull only where elemental Sn is a competing phase."], "structure": {"cell": {"a": 6.481, "c": 47.476}, "sites": [["Ba", "6c", 0, 0, 0.3502], ["Ba", "6c", 0, 0, 0.4463], ["Sn", "3a", 0, 0, 0], ["Sn", "6c", 0, 0, 0.1107], ["Sn", "6c", 0, 0, 0.2219], ["Sn", "9d", 0.5, 0, 0.5], ["Sn", "18h", 0.1654, 0.8346, 0.9434]], "relaxed_in": "r²SCAN", "before_relaxation": {"source": "a calculated one from the Alexandria database", "space_group": "R-3m", "cell": {"a": 6.483, "c": 48.518}, "sites": [["Ba", "6c", 0, 0, 0.3506], ["Ba", "6c", 0, 0, 0.4455], ["Sn", "3a", 0, 0, 0], ["Sn", "6c", 0, 0, 0.111], ["Sn", "6c", 0, 0, 0.2221], ["Sn", "9d", 0.5, 0, 0.5], ["Sn", "18h", 0.1665, 0.8335, 0.9437]]}}, "values": {"formation_energy_eV_per_atom": -0.286, "energy_above_hull_meV_per_atom": 178, "cohesive_energy_eV_per_atom": 3.27, "band_gap_eV": 0.0, "states_at_fermi_level_per_eV_per_atom": 0.58, "unenhanced_sommerfeld_coefficient_mJ_per_K2_per_mol_of_atoms": 1.37, "density_g_per_cm3": 6.38, "volume_Å3_per_atom": 31.98, "magnetic_order": "none", "formation_energy_with_spin_orbit_eV_per_atom": -0.285, "band_gap_with_spin_orbit_eV": 0.0, "states_at_fermi_level_with_spin_orbit_per_eV_per_atom": 0.58, "dimensions_of_bonding": 3, "is_polar": false, "nearest_neighbours_Å": {"Sn–Sn": 3.17, "Ba–Sn": 3.74}, "neighbours": {"Ba1": "12 Sn (6 at 3.75, 3 at 3.83 and 3 at 3.96 Å) and 4 Ba (3 at 4.07 and 1 at 4.56 Å)", "Ba2": "18 Sn (6 at 3.74, 6 at 4.12 and 6 at 4.20 Å) and 1 Ba at 4.56 Å", "Sn1": "6 Sn at 3.26 Å and 6 Ba at 3.83 Å", "Sn2 and Sn3": "6 Sn at 3.17 to 3.25 Å and 3 Ba at 3.74 Å", "Sn4": "8 Sn (2 at 3.22, 4 at 3.24 and 2 at 3.25 Å) and 4 Ba at 4.12 Å", "Sn5": "7 Sn at 3.17 to 3.26 Å and 5 Ba (2 at 3.75, 1 at 3.96 and 2 at 4.20 Å)"}, "lowest_mixture_of_other_formulas": [{"formula": "BaSn2", "space_group": "P-3m1", "share_of_atoms": 0.667, "formation_energy_eV_per_atom": -0.696, "structure_is_from": "the Materials Project"}, {"formula": "Sn", "share_of_atoms": 0.333}], "energy_above_that_mixture_meV_per_atom": 178}, "notes_on_the_results": {"notes": ["No moments survive from a start with parallel spins."]}, "run_times": {"relaxation_and_ground_state": ["The learned potential PET-MAD, first guess at the structure, which DFT may not use (18 atoms): 13 s on 4 vCPUs (AMD EPYC).", "r²SCAN single point, 2 runs (18 atoms): 28 s (100 k-points, light settings) and 49 s (25 k-points, spin-polarised) on 4 vCPUs (Intel Xeon).", "r²SCAN single point, 2 runs (18 atoms): 18 s (100 k-points, spin-polarised, light settings) and 19 s (200 k-points) on 16 vCPUs (Intel Xeon).", "r²SCAN relaxation (18 atoms, 100 k-points, 10 steps): 36 s on 16 vCPUs (Intel Xeon).", "r²SCAN single point with band energies (18 atoms, 100 k-points, bands at 59 k-points): 29 s on 16 vCPUs (Intel Xeon).", "r²SCAN single point with density of states (18 atoms, 49 k-points, 392-point k-mesh for the density of states): 16 s on 16 vCPUs (Intel Xeon).", "r²SCAN+SOC single point with density of states (18 atoms, 49 k-points, 392-point k-mesh for the density of states): 50 s on 16 vCPUs (Intel Xeon).", "Together these used 51 vCPU-minutes."]}}